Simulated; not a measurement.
{"formula": "CsZr2(PO4)3", "space_group": "R-3c", "property": "elastic stiffness", "method": {"name": "r²SCAN, from the stresses under strains of about 1% with the atoms relaxed, at 0 K", "program": "dft", "known_error": "In our tests of r²SCAN on semiconductors and insulators without moments, the bulk modulus was typically 6% from the measured one (167 crystals), and the shear modulus 4%, mostly too high (57)."}, "notes": ["The constants are the independent ones, in Voigt's notation, with x along a and y in the plane of a and b.", "The first three moduli are a polycrystal's, as Hill's means of Reuss's and Voigt's bounds, and they give the sound speeds and the Debye temperature. The hydrostatic bulk modulus is a single crystal's, in the limit of zero pressure. The minimum conductivity is Cahill's estimate of what vibrations alone would carry in the same solid fully disordered, at high temperature, and isn't the crystal's.", "An elastically stable crystal can still have unstable vibrations.", "The remaining notes are on the crystal's structure and ground state.", "The gap in r²SCAN is typically 20 to 30% too narrow, by our tests."], "values": {"bulk_modulus_GPa": 114, "shear_modulus_GPa": 53.1, "young_modulus_GPa": 138, "poisson_ratio": 0.3, "elastically_stable": true, "elastic_constants_GPa": {"C11": 149, "C12": 69.2, "C13": 103, "C33": 222, "C44": 84.3, "C14": -12.4}, "density_g_per_cm3": 3.7, "hydrostatic_bulk_modulus_GPa": 109, "bulk_modulus_bounds_GPa": [109, 119], "shear_modulus_bounds_GPa": [48.2, 58.0], "universal_anisotropy_index": 1.1, "bulk_over_shear_modulus": 2.14, "young_moduli_along_x_y_z_GPa": [93.9, 93.9, 125], "linear_compressibilities_along_x_y_z_per_TPa": [4.37, 4.37, 0.44], "longitudinal_sound_speed_km_per_s": 7.06, "transverse_sound_speed_km_per_s": 3.79, "mean_sound_speed_km_per_s": 4.23, "debye_temperature_K": 511, "minimum_lattice_thermal_conductivity_W_per_m_K": 1.3}, "measured": ["Measured: density 3.75 g/cm³ (single crystal, X-ray density, X-ray diffraction).", "Measured: density 3.72 g/cm³ (single crystal, directly measured density)."], "structure": {"cell": {"a": 8.619, "c": 25.093}, "sites": [["Cs", "6b", 0, 0, 0], ["Zr", "12c", 0, 0, 0.1531], ["P", "18e", 0.2823, 0, 0.25], ["O", "36f", 0.0262, 0.2051, 0.8965], ["O", "36f", 0.0674, 0.2177, 0.2032]], "relaxed_in": "r²SCAN", "starting_structure": "a measured one from the Crystallography Open Database"}, "ground_state": {"method": "r²SCAN", "program": "dft", "energy_above_hull_meV_per_atom": 0, "magnetic_order": "none"}, "run_times": {"this_property": ["r²SCAN relaxation in a fixed cell for the elastic constants, 5 runs (36 atoms, 50 k-points): from 17 s (3 steps) to 36 s (6 steps) on 16 vCPUs (AMD EPYC), summing to 2.6 min."]}}